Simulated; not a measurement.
{"formula": "La2MgGeO6", "space_group": "R-3", "property": "point defect", "of": {"defect": "Li on Mg's site"}, "method": {"name": "HSE06 supercell at one k-point, with the atoms held where r²SCAN left them after a search in PBEsol, and corrected for its size", "program": "VASP 6.6.1, with our DFT code for the band gap and the permittivities, and pydefect 0.10.1 for the correction", "known_error": "Only two deep acceptors' levels were checked, which were 0.06 and 0.13 eV deeper than measured."}, "notes": ["Charges from +1 to −1 were calculated, in a supercell of 70 atoms whose images lie 9.5 Å apart. There, at one mean-value k-point, away from Γ, VASP relaxed eight defect structures with PBEsol, and then, with r²SCAN, the best at each charge that the defect held. A relaxation stops, often at its first step in the second functional, once it is predicted to gain under 4 meV more in the first or 8 meV in the second, and that gain is counted. One that runs out of steps may have up to 50 meV left. The size correction (after Kumagai and Oba) uses a static permittivity of 22 to 33 by axis.", "This Li has no valence electron left to give once the defect's charge is −1, so at +1 the further holes are on the host's atoms, some of which may have formed a new bond. Only the nearest neighbours are listed, so longer bonds may be left out.", "The remaining notes are on the crystal's structure and ground state.", "The gap in r²SCAN is typically 20 to 30% too narrow, by our tests."], "caution": "Some of these results are doubtful; see the notes after them.", "structure": {"cell": {"a": 5.521, "c": 13.334}, "sites": [["La", "6c", 0, 0, 0.2506], ["Mg", "3a", 0, 0, 0], ["Ge", "3b", 0, 0, 0.5], ["O", "18f", 0.0148, 0.4494, 0.2477]], "relaxed_in": "r²SCAN", "starting_structure": "a measured one from the Crystallography Open Database"}, "values": {"host_band_gap_eV": 6.0, "stable_charges": null, "transition_levels": [{"charges": "+1/-1", "above_valence_band_eV": null, "below_conduction_band_eV": null}]}, "ground_state": {"method": "r²SCAN", "program": "our DFT code", "energy_above_hull_meV_per_atom": 0, "magnetic_order": "none"}, "notes_on_the_results": {"notes": ["VASP then ran HSE06 on three of the defect's structures and on the perfect cell, with the atoms held. Those are the states that were stable in r²SCAN or might become so, and the hybrid hasn't tested any other charge. The valence-band top is the perfect cell's highest level, moved by r²SCAN's step from its k-point to the true top, and the gap of 6.0 eV is HSE06's by our DFT code.", "The study in r²SCAN has these doubts. At a charge of +1, but for the move of the valence-band top to HSE06's, holes are bound hardly more deeply than in the perfect crystal, if at all, and may lie on the host. So that charge isn't counted. Whether a charge more positive than −1 is stable isn't known, since that turns on an energy that this method can't give. The hybrid ran only on its structures, so a level beside a charge of +1 isn't settled here either.", "As the Fermi level rises through the gap, the defect's charge seems to go from +1 to −1. (+1/−1) isn't settled, and came out 0.83 eV above the valence-band top and 5.16 eV below the conduction-band bottom. It takes more than one electron at once (negative U), and there the charge 0 lies 0.41 eV higher.", "Counting from the valence-band top, the study from r²SCAN's energies, in the same gap, has (+1/−1) at 0.75 eV. Not all of that study's levels are settled.", "At a charge of −1, it has 6 O at 2.05 to 2.08 Å, where Mg had 6 O at 2.04 Å. At a charge of +1, it has 6 O at 1.89 to 2.14 Å, where Mg had 6 O at 2.04 Å, and one O atom has moved 0.9 Å off its site.", "At a charge of +1, HSE06 leaves a force of 1.1 eV/Å, net of any in the perfect cell, on an atom, so that state might gain up to some tenths of an eV by relaxing.", "Much of the conduction-band bottom lies on La, whose 4f levels r²SCAN misplaces, so the defect's levels are less sure than usual.", "HSE06 often makes so wide a gap too narrow, by a few tenths of an eV or, in the widest, by over 2 eV, so levels may lie further from one edge or both than is given, and one just inside the true gap may be missed.", "The remaining notes are on the crystal's structure and ground state.", "The crystal's relaxation began in space group R3 with 10 atoms in the primitive cell, and ended within 0.03 Å of the higher symmetry of space group R-3."]}, "run_times": {"this_property": ["Our DFT code, r²SCAN single point, 2 runs (10 atoms): 4 s (80 k-points) and 6 s (7×7×7 k-mesh) on 4 vCPUs (AMD EPYC).", "Our DFT code, HSE06 single point with band energies (10 atoms, 50 k-points, bands at 3 k-points): 28 s on 16 vCPUs (AMD EPYC).", "Our DFT code, r²SCAN single point with band energies (10 atoms, 162 k-points, bands at 4 k-points): 7 s on 4 vCPUs (AMD EPYC).", "Our DFT code, r²SCAN DFPT Γ-point phonons, permittivity and Born charges with their ground state (10 atoms, 80 k-points, further k-points of its own for the field's response): 17 s on 16 vCPUs (AMD EPYC).", "pydefect, finite-size charge corrections, 13 runs: 2 to 3 s each on 4 vCPUs (AMD EPYC), summing to 30 s.", "Its runs, timed or not, include those on the perfect crystal, and the semilocal search for the defect's structures."]}}